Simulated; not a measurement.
{"formula": "Ta2Cr3Mn", "space_group": "R-3m", "property": "magnetic ground state among collinear orders", "method": {"name": "r²SCAN", "program": "dft", "known_error": "On metals of V to Ni other than oxides and halides in our tests, it told rightly whether a magnet has a net moment or is an antiferromagnet in 82 of 96, made strong magnets' net moments 14% too large on average, and gave moments to 13 of 22 that have no magnetic order. Its competing phases and elements may have used any of our builds. Put on one zero, their energies agreed within 0.13 meV per atom in nine of ten, but about one magnetic run in fifty ended in another state."}, "notes": ["The moments are spins alone, and a site's is that within a sphere whose radius is about 0.4 of its atom's shortest bond.", "The values with spin–orbit coupling rest on a further run, with no atom moved and the spins started along c. All the others leave it out.", "r²SCAN puts the magnetic metals Cr, Fe and Co too low in energy beside many of their compounds, so one that has been made can seem unstable, most of all where that element is among its competing phases.", "Plain r²SCAN's moments in the antiferromagnetic metals that we tested were about right where the measured ones are large, but 1 to 2 μB too high where those are about 2 μB or less. Plain r²SCAN also gives moments, small or large, to many metals that have no magnetic order."], "caution": "Some of these results are doubtful; see the notes after them.", "values": {"magnetic_order": "antiferromagnetic", "kind_of_order_is_decided_in_this_method": true, "net_moment_μB_per_formula_unit": 0.0, "site_moments_μB": {"Ta": [0.04, -0.04], "Cr": [0.05, -0.05, 0.0], "Mn": [2.32, -2.32]}, "with_spin_orbit": {"sizes_of_spin_moments_μB": {"Mn": 2.3}}, "without_it_on_the_same_k_points": {"sizes_of_spin_moments_μB": {"Mn": 2.32}}, "list_of_orders": [{"order": "the ground state's order (spins opposed in 2/3 of the Mn–Mn pairs at 4.82 Å and 1/3 at 4.93 Å)", "energy_meV_per_magnetic_atom": -38}, {"order": "spins opposed in 2/3 of the Mn–Mn pairs at 4.82 Å and 2/3 at 4.93 Å", "energy_meV_per_magnetic_atom": -27}, {"order": "parallel spins with other moments on Cr", "energy_meV_per_magnetic_atom": -0.6}, {"order": "parallel spins", "energy_meV_per_magnetic_atom": 0}]}, "structure": {"cell": {"a": 4.815, "c": 12.255}, "sites": [["Ta", "6c", 0, 0, 0.3758], ["Cr", "9d", 0.5, 0, 0.5], ["Mn", "3a", 0, 0, 0]], "relaxed_in": "r²SCAN", "starting_structure": "a calculated one from the Alexandria database"}, "ground_state": {"method": "r²SCAN", "program": "dft", "energy_above_hull_meV_per_atom": 90}, "notes_on_the_results": {"notes": ["By their coarse meshes of k-points, the list's energies can be several meV off.", "Spins are opposed in 2/3 of the Mn–Mn pairs at 4.82 Å and in 1/3 at 4.94 Å. The spins form alternating (101) layers, 3.9 Å apart.", "This is the lowest state found from 15 collinear starts. The list's distances and energies, per Mn, are from rougher runs with fewer k-points, on the structure relaxed from parallel spins. With the two compared states relaxed and with the full k-points, this state lies 7.6 meV per Mn below the state whose large Cr and Mn spins are parallel. The list leaves out further states, from +43 up.", "The list's differences are far larger than the final runs', so its states probably have other fillings of the orbitals, and those differences aren't couplings of the spins."]}}